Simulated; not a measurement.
{"formula": "NbFeP2", "space_group": "Pnma", "property": "magnetocrystalline anisotropy and orbital moments", "method": {"name": "r²SCAN with spin–orbit coupling, in the projected form, by second variation, summed by tetrahedra, without the spins' canting", "program": "dft", "known_error": "On 20 ferromagnetic metals in our tests, given their measured structures and orders, it had the measured easy direction for 16 and the anisotropy constant within a factor of two for 10, but another order can reverse its sign. r²SCAN has no unique form for spins that can tilt. On 60 random magnets with small cells, in the DFT code but with smearing, older PAW data and coarser k-meshes, the spin–orbit part in its multicollinear form, which we trust less, differed from the projected form's by a median of 21%, and had the other sign for 6."}, "notes": ["These values belong to the calculated collinear order, which may well not be the real one, and another order would have others.", "The anisotropy field is 2K/M, the magnetic hardness is √(K/μ₀M²), and the bound on the energy product is for a coercivity as large as that field.", "The anisotropy is for 0 K, and includes the dipolar energy. We haven't tested the orbital moments against measurements.", "The remaining notes are on the crystal's structure and ground state.", "r²SCAN puts the magnetic metals Cr, Fe and Co too low in energy beside many of their compounds, so one that has been made can seem unstable, most of all where that element is among its competing phases.", "r²SCAN can give a metal moments that are too large, or that the real one lacks, and can choose the wrong order."], "structure": {"cell": {"a": 5.497, "b": 3.3, "c": 12.308}, "sites": [["Nb", "4c", 0.0109, 0.25, 0.1701], ["Fe", "4c", 0.0122, 0.25, 0.4176], ["P", "4c", 0.1448, 0.25, 0.6918], ["P", "4c", 0.1981, 0.25, 0.9622]], "relaxed_in": "r²SCAN", "starting_structure": "a calculated one from the Alexandria database"}, "values": {"anisotropy_constant_MJ_per_m3": 0.33, "anisotropy_energy_meV_per_magnetic_atom": 0.12, "easy_axis": "b", "hard_axis": "a", "direction_is_clear_of_the_k_point_error": true, "anisotropy_field_T": 2.2, "magnetic_hardness_parameter": 1.69, "bound_on_the_energy_product_kJ_per_m3": 29, "spin_magnetisation_T": 0.38, "orbital_moments_μB": {"spins along b": {"Nb": -0.005, "Fe": 0.056}, "spins along c": {"Nb": -0.007, "Fe": 0.046}}}, "ground_state": {"method": "r²SCAN", "program": "dft", "energy_above_hull_meV_per_atom": 80, "magnetic_order": "ferromagnetic"}, "notes_on_the_results": {"notes": ["Spin–orbit coupling is added to the collinear state by second variation. In r²SCAN the spin moments within atomic spheres are Nb −0.03, Fe 1.96 μB.", "The easiest direction is b. Spins along c cost 0.115 meV per magnetic atom more, and along a, the hardest, 0.193. The barrier between the first two is K = 0.332 MJ/m³, to within about 0.014 from the k-points and how they are summed.", "In meV per magnetic atom, the energy along c less that along b is made of +0.113 from spin–orbit coupling in second variation with smearing, −0.004 from removing the smearing and +0.007 from the dipolar fields between the atoms (without a sample's shape). Half the change in each element's spin–orbit energy is Nb +0.111, Fe +0.008, P −0.005. That splits what two elements cause together equally between them, and would add up to the first part if second order were exact.", "Orbital moments are means over a site's atoms, projected on orthogonalised (Löwdin) atomic orbitals, in second variation, and positive where parallel to the atom's spin.", "The dipolar part is summed over the spin density of the run without spin–orbit coupling. It leaves out each atom's field on itself, taking an atom to be all the points that lie nearest to it.", "In its projected form, r²SCAN sees the spin density only along the direction that is being tested, so a tilt of the spins away from that direction has no exchange field. Symmetry lets the spins cant when they lie along some of these directions. The projected form leaves out the energy of that canting, which can exceed the whole anisotropy, and reverse its sign.", "The finest k-mesh has 1,848 points. The directions' energies are summed on it by tetrahedra, which have no smearing but converge more slowly with the k-mesh. The density, the spin and orbital moments and the elements' shares have a Gaussian smearing of 0.1 eV. The PAW data and the cutoff, of 561 eV, are the defaults of the DFT code."]}, "run_times": {"this_property": ["r²SCAN single point (16 atoms, 231 k-points, spin-polarised): 47 s on 8 vCPUs (Intel Xeon).", "NumPy and SciPy, dipolar sum over the spin density: 8 s on 8 vCPUs (Intel Xeon).", "r²SCAN single point with force-theorem magnetic anisotropy, continued from the converged state (16 atoms, 231 k-points, 1,848-point k-mesh for the non-self-consistent bands, spin-polarised): 6.9 min on 8 vCPUs (Intel Xeon).", "Together these used 62 vCPU-minutes."]}}